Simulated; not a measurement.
{"formula": "SmHP4O12", "space_group": "P-1", "property": "band gap", "method": {"name": "HSE06, without phonons or spin–orbit coupling", "program": "our DFT code"}, "notes": ["Real 4f levels can lie within the gap, and absorb light below it.", "Coordinates of k are in the reciprocal axes of the conventional cell.", "The remaining notes are on the crystal's structure and ground state.", "Sm is calculated as trivalent, with its 4f electrons held in the core, so their moment and levels are left out. Its PAW file is pslibrary's, regenerated with an added f projector that was set by agreement with VASP.", "Sm's empty 4f level may really lie below the conduction band, and narrow the gap."], "structure": {"cell": {"a": 7.167, "b": 8.609, "c": 8.88, "alpha": 99.06, "beta": 112.3, "gamma": 106.53}, "sites": [["Sm", "2i", 0.0925, 0.2651, 0.2592], ["H", "2i", 0.4909, 0.8611, 0.7508], ["P", "2i", 0.0714, 0.3799, 0.6569], ["P", "2i", 0.2089, 0.1874, 0.8936], ["P", "2i", 0.3872, 0.7132, 0.4198], ["P", "2i", 0.4249, 0.8706, 0.1522], ["O", "2i", 0.055, 0.0222, 0.7619], ["O", "2i", 0.0979, 0.5616, 0.6972], ["O", "2i", 0.1614, 0.3435, 0.8373], ["O", "2i", 0.1665, 0.3149, 0.5505], ["O", "2i", 0.1818, 0.742, 0.4304], ["O", "2i", 0.1937, 0.8024, 0.0262], ["O", "2i", 0.2364, 0.2116, 0.0706], ["O", "2i", 0.3219, 0.5416, 0.3058], ["O", "2i", 0.4387, 0.2304, 0.4011], ["O", "2i", 0.4449, 0.9387, 0.8116], ["O", "2i", 0.4487, 0.2276, 0.9039], ["O", "2i", 0.4605, 0.8559, 0.3349]], "relaxed_in": "r²SCAN", "starting_structure": "a calculated one from the Materials Project"}, "values": {"band_gap_eV": 7.91, "gap_type": "indirect", "valence_top_at": "zone-boundary point k = (0.5, −0.5, 0)", "conduction_bottom_at": "Γ", "least_direct_gap_eV": 7.98, "least_direct_gap_at": "Γ"}, "ground_state": {"method": "r²SCAN", "program": "our DFT code", "energy_above_hull_meV_per_atom": 0, "band_gap_eV": 6.73, "magnetic_order_without_4f_moments": "none"}, "notes_on_the_results": {"on_the_method": {"known_error": "In our tests on 19 crystals other than halides to which it gave over 6 eV, HSE06 missed the measured gap, mostly an edge of absorption, by 0.65 eV on average, and was usually too narrow."}}, "run_times": {"this_property": ["Our DFT code, HSE06 single point with band energies (36 atoms, 12 k-points, bands at 6 k-points): 5.5 min on 16 vCPUs (AMD EPYC)."]}}